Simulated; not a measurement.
{"formula": "RhAsS", "space_group": "Pca2_1", "property": "electric field gradients and quadrupole couplings", "method": {"name": "r²SCAN", "program": "dft", "known_error": "In our tests on 74 crystals, 83 quadrupole couplings of various elements lay typically 10% from the measured ones, and within 25% four times in five, though small ones can be far off."}, "notes": ["The gradients are for atoms at rest. Vzz is the tensor's principal value of largest size. A coupling is the size of eQVzz/h, for the isotope's tabulated quadrupole moment Q (Stone, IAEA, INDC(NDS)-0833, 2021).", "The remaining notes are on the crystal's structure and ground state.", "The gap in r²SCAN is typically 20 to 30% too narrow, by our tests."], "values": {"sites": {"Rh": {"Vzz_1e21_V_per_m2": -3.4, "asymmetry": 0.12}, "As": {"Vzz_1e21_V_per_m2": 24.5, "asymmetry": 0.04, "Vzz_axis": "towards a neighbouring S", "isotope": "75As", "quadrupole_coupling_size_MHz": 184, "highest_NQR_line_MHz": 92.0}, "S": {"Vzz_1e21_V_per_m2": 7.21, "asymmetry": 0.07, "isotope": "33S", "quadrupole_coupling_size_MHz": 12.1, "highest_NQR_line_MHz": 6.06}}}, "structure": {"cell": {"a": 5.808, "b": 5.818, "c": 5.8}, "sites": [["Rh", "4a", 0.0001, 0.2469, 0], ["As", "4a", 0.1145, 0.6339, 0.1146], ["S", "4a", 0.1133, 0.1366, 0.3875]], "relaxed_in": "r²SCAN", "starting_structure": "a calculated one from the Open Quantum Materials Database"}, "ground_state": {"method": "r²SCAN", "program": "dft", "energy_above_hull_meV_per_atom": 0, "magnetic_order": "none"}, "notes_on_the_results": {"notes": ["Among the atoms of As, Vzz lies along 4 different directions.", "By Löwdin's projections, As's p orbital along the axis of Vzz holds 0.84 electrons, and the two across it 1.20 each on average. These counts move charge from anions to cations, so they compare only between sites with like neighbours, and to about 0.03 electron. In our tests such counts followed large changes of a gradient, but not always those of about 10%."]}, "run_times": {"this_property": ["r²SCAN single point with electric field gradients (12 atoms, 200 k-points): 21 s on 4 vCPUs (AMD EPYC).", "r²SCAN single point (12 atoms, 200 k-points): 37 s on 4 vCPUs (AMD EPYC).", "Together these used 3.9 vCPU-minutes."]}}